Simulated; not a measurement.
{"formula": "Cr2PaNpO8", "space_group": "C2", "property": "magnetic ground state among collinear orders", "method": {"name": "r²SCAN+U (U = 1 eV on Cr)", "program": "dft", "known_error": "On oxides and halides with a U in our tests, it told rightly whether a magnet has a net moment or is an antiferromagnet in 158 of 184, missed measured ordered moments by 0.3 μB on average, and gave an order to 10 of 11 that really have none."}, "notes": ["The moments are spins alone, and a site's is that within a sphere whose radius is about 0.4 of its atom's shortest bond.", "A label such as Cr1 counts that element's sites, in the structure's order.", "The values with spin–orbit coupling rest on a further run, with no atom moved and the spins started along c. All the others leave it out. A small change in an actinide's spin doesn't show that the coupling matters little.", "Few compounds of Pa have been made, so a missing competing phase is likelier than usual.", "A partly filled 5f shell has several states in r²SCAN, and a calculation can end in one that is up to 0.1 eV per atom above the lowest, with another gap and another ranking of the magnetic orders. An order of the 5f electrons can distort a crystal far more here than it really does: in our tests it strained a cubic one by 3.5%.", "The moments on neptunium are the spins alone, without the orbital moment, which opposes the spin and is usually as large or larger. The real moments on neptunium, and their order, may be quite different, or they may vanish.", "r²SCAN puts the filled 5f levels of neptunium too high and the empty ones too low, so the real gap may be much wider than r²SCAN's, as it was by 1.5 to 2 eV in our tests of three dioxides.", "With spin–orbit coupling a gap in r²SCAN+U is usually too narrow, so it needn't be nearer the real one than the gap without."], "caution": "Some of these results are doubtful; see the notes after them.", "structure": {"cell": {"a": 6.567, "b": 10.92, "c": 4.992, "beta": 127.73}, "sites": [["Cr", "2a", 0, 0, 0], ["Cr", "2b", 0, 0.8526, 0.5], ["Pa", "2a", 0, 0.5456, 0], ["Np", "2b", 0, 0.2705, 0.5], ["O", "4c", 0.166, 0.1276, 0.9116], ["O", "4c", 0.1669, 0.7277, 0.4086], ["O", "4c", 0.2398, 0.966, 0.4899], ["O", "4c", 0.2477, 0.8889, 0.9926]], "relaxed_in": "r²SCAN+U (U = 1 eV on Cr)", "starting_structure": "a calculated one from the Alexandria database"}, "values": {"magnetic_order": "ferrimagnetic", "kind_of_order_is_decided_in_this_method": false, "net_moment_μB_per_formula_unit": 2.0, "magnetisation_T": 0.16, "site_moments_μB": {"Cr1": -2.39, "Cr2": 2.38, "Np": 1.8, "O2": -0.1}, "with_spin_orbit": {"sizes_of_spin_moments_μB": {"Cr": 2.38, "Np": 1.67}, "net_spin_moment_μB_per_formula_unit": 1.88}, "without_it_on_the_same_k_points": {"sizes_of_spin_moments_μB": {"Cr": 2.38, "Np": 1.8}, "net_spin_moment_μB_per_formula_unit": 2.0}}, "ground_state": {"method": "r²SCAN+U", "program": "dft", "energy_above_hull_meV_per_atom": 60}, "notes_on_the_results": {"notes": ["By their coarse meshes of k-points, the list's energies can be several meV off.", "The crystal's relaxation moved far from the starting structure.", "The crystal's relaxation began in space group I-4 with 12 atoms in the primitive cell, and didn't keep that symmetry.", "The magnetic order is undecided, since the lowest states are too close to rank with confidence. One of them has opposed spins and no net moment, and the values are for another. Spins are opposed in all of the Cr1–Cr2 pairs at 2.97 Å and in none of the Cr2–Np pairs at 3.40 Å.", "No state is clearly lower than this one, of those found from 30 collinear starts. The list's distances and energies, per Cr or Np atom, are from rougher runs with fewer k-points, on one structure from earlier in the search, far from the final one. With the two compared states relaxed and with the full k-points, this state lies 3.2 meV per Cr or Np atom below parallel spins. The gap depends on the order: in r²SCAN+U and on the same k-points, another state, with opposed spins and no net moment, has a gap that is 0.09 eV wider. The list leaves out further states, from +24 up. In the list, the states at 0, +24 and +59 are metals.", "This order ends lower than in the list, after a relaxation that strains the crystal by up to 6.0% and shifts atoms by up to 0.51 Å."]}}